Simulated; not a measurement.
{"material": "WSi₂N₄ on Mo₀.₂₅W₀.₇₅S₂", "family": "stacked monolayers of unlike semiconductors", "design": {"first": "Mo0.25W0.75S2", "second": "WSi2N4"}, "what": "The band offsets of one monolayer on another. The barrier for an electron is the second sheet's conduction edge less the first's, and for a hole the first's valence edge less the second's. Where a sheet's two faces are of different elements, the one named last faces the other sheet. A polar sheet's free structure may be given either way up. No sheet's stability was tested. Structures are Cartesian, in Å.", "method": "Each free sheet is relaxed in r²SCAN+rVV10 within its structure type, after a rough relaxation in PBEsol. Its band edges against the vacuum are HSE06's, with r²SCAN's shift by spin–orbit coupling. A slightly strained common cell, relaxed in r²SCAN+rVV10, adds the dipole that joining makes. It stands for a twisted or incommensurate stack, on which the spacing and binding depend. The sheets' mixing of states and screening of each other are left out, as are excitons, and an alloy is one ordered cell. All is in VASP, without spin polarisation.", "check_against_measurements": {"summary": "No barrier for electrons was scored against a measurement in this family. Five between dichalcogenides of Mo, W or Pt were missed by 0.07 eV on average (Baranowski 2017, Li 2021, Catanzaro 2023, Zhao 2024, Zhang 2025). The one that was found for another sheet, from MoS₂ into BN, is converted from two measurements for holes that disagree (Xing 2020, Huberich 2026), and the calculation is 1.3 eV under their mean. The barrier for holes failed its check, mostly through doubtful measurements that it missed by up to 2.8 eV, as from WSe₂ into SnS₂ (Zribi 2019). It was 0.4 to 0.5 eV too small into BN from three dichalcogenides (Ulstrup 2019, Sushko 2020, Magorrian 2022), and 0.4 too large from MoSe₂ into PbI₂ (Xiao 2020). From WS₂ into GaS it is 0.97 eV, against 0.58 for stoichiometric GaS and 0.92 for a sulphur-poor film (Lu 2021). The least change below is a guess from those misses. No binding energy was checked.", "properties": {"barrier for electrons": {"bar": "unchecked", "least_change_taken_as_resolved": "0.6 eV"}}, "failed": {"barrier for holes": "an error in a change of 1.12 eV, against a bar of 0.35 and 1.07 for predicting no change, mostly through three doubtful measurements among nine"}}, "caution": "Some of these results are doubtful; see the notes after them.", "first": {"name": "Mo0.25W0.75S2", "formula": "MoW3S8", "structure_type": "trigonal prisms, with the metals ordered in a 2×2 cell", "edges_against_the_facing_vacuum_eV": {"r2SCAN": {"valence": -5.96, "conduction": -4.065}, "HSE06": {"valence": -6.17, "conduction": -3.912}, "HSE06_with_spin_orbit_shift": {"valence": -5.996, "conduction": -3.948}}, "edges_in_this_cell's_zone": ["K", "K"], "gap_eV": 2.048, "least_direct_gap_eV": 2.048, "vacuum_rise_from_far_to_facing_side_eV": -0.0, "before_relaxing": {"symbols": ["S", "Mo", "S", "S", "W", "S", "S", "W", "S", "S", "W", "S"], "cell": [[6.3142, 0.0, 0.0], [-3.1571, 5.468258, 0.0], [0.0, 0.0, 17.153204]], "positions": [[-0.0, 1.822753, 7.0], [0.0, 0.0, 8.576602], [-0.0, 1.822753, 10.153204], [-1.57855, 4.556881, 7.0], [-1.57855, 2.734129, 8.576602], [-1.57855, 4.556881, 10.153204], [3.1571, 1.822753, 7.0], [3.1571, 0.0, 8.576602], [3.1571, 1.822753, 10.153204], [1.57855, 4.556881, 7.0], [1.57855, 2.734129, 8.576602], [1.57855, 4.556881, 10.153204]]}, "relaxed": {"symbols": ["S", "Mo", "S", "S", "W", "S", "S", "W", "S", "S", "W", "S"], "cell": [[6.348721, 0.0, 0.0], [-3.17436, 5.498154, 0.0], [0.0, 0.0, 17.122658]], "positions": [[-0.0, 1.835131, 7.0], [-0.0, 0.0, 8.561329], [-0.0, 1.835131, 10.122658], [-1.58509, 4.580588, 7.0], [-1.58176, 2.752206, 8.561329], [-1.58509, 4.580588, 10.122658], [3.17436, 1.832718, 7.002283], [-0.0, 5.491895, 8.561329], [3.17436, 1.832718, 10.120376], [1.58509, 4.580588, 7.0], [1.58176, 2.752206, 8.561329], [1.58509, 4.580588, 10.122658]]}}, "second": {"name": "WSi2N4", "formula": "WSi2N4", "structure_type": "seven planes, like MoSi₂N₄", "edges_against_the_facing_vacuum_eV": {"r2SCAN": {"valence": -5.199, "conduction": -2.913}, "HSE06": {"valence": -5.583, "conduction": -2.824}, "HSE06_with_spin_orbit_shift": {"valence": -5.598, "conduction": -2.868}}, "edges_in_this_cell's_zone": ["Γ", "K"], "gap_eV": 2.73, "least_direct_gap_eV": 2.76, "vacuum_rise_from_far_to_facing_side_eV": 0.0, "before_relaxing": {"symbols": ["N", "Si", "N", "W", "N", "Si", "N"], "cell": [[2.9484, 0.0, 0.0], [-1.4742, 2.553389, 0.0], [0.0, 0.0, 21.318539]], "positions": [[1.4742, 0.85113, 7.0], [0.0, 1.70226, 7.643982], [0.0, 1.70226, 9.463982], [0.0, 0.0, 10.659269], [0.0, 1.70226, 11.854557], [0.0, 1.70226, 13.674557], [1.4742, 0.85113, 14.318539]]}, "relaxed": {"symbols": ["N", "Si", "N", "W", "N", "Si", "N"], "cell": [[2.895136, 0.0, 0.0], [-1.447568, 2.507261, 0.0], [0.0, 0.0, 20.969224]], "positions": [[1.447568, 0.835754, 7.0], [0.0, 1.671507, 7.492922], [0.0, 1.671507, 9.227917], [0.0, -0.0, 10.484612], [0.0, 1.671507, 11.741307], [0.0, 1.671507, 13.476302], [1.447568, 0.835754, 13.969224]]}}, "alignment": "type II, with electrons in Mo₀.₂₅W₀.₇₅S₂ and holes in WSi₂N₄, 1.76 eV apart", "barriers_from_first_into_second_eV": {"electron": 0.967, "hole": -0.284}, "stack": {"principal_strains": [[-0.025, -0.025], [0.0271, 0.0271]], "spacing_A": 3.36, "rigid_binding_meV_per_A2": 20.49, "rise_of_second_sheet_by_the_dipole_eV": -0.114, "before_relaxing": {"symbols": ["S", "Mo", "S", "S", "W", "S", "S", "W", "S", "S", "W", "S", "S", "Mo", "S", "S", "W", "S", "S", "W", "S", "S", "W", "S", "S", "Mo", "S", "S", "W", "S", "S", "W", "S", "S", "W", "S", "N", "Si", "N", "W", "N", "Si", "N", "N", "Si", "N", "W", "N", "Si", "N", "N", "Si", "N", "W", "N", "Si", "N", "N", "Si", "N", "W", "N", "Si", "N", "N", "Si", "N", "W", "N", "Si", "N", "N", "Si", "N", "W", "N", "Si", "N", "N", "Si", "N", "W", "N", "Si", "N", "N", "Si", "N", "W", "N", "Si", "N", "N", "Si", "N", "W", "N", "Si", "N", "N", "Si", "N", "W", "N", "Si", "N", "N", "Si", "N", "W", "N", "Si", "N", "N", "Si", "N", "W", "N", "Si", "N", "N", "Si", "N", "W", "N", "Si", "N"], "cell": [[10.721062, 0.0, 0.0], [5.36053, 9.284712, 0.0], [0.0, 0.0, 27.286882]], "positions": [[1.789196, 0.0, 7.0], [0.0, 0.0, 8.561329], [1.789196, 0.0, 10.122658], [4.465932, 1.545414, 7.0], [2.683316, 1.542168, 8.561329], [4.465932, 1.545414, 10.122658], [7.147374, 6.189808, 7.002283], [5.354429, 0.0, 8.561329], [7.147374, 6.189808, 10.120376], [9.826462, 7.739298, 7.0], [8.043846, 7.742545, 8.561329], [9.826462, 7.739298, 10.122658], [7.149727, 3.094904, 7.0], [5.360531, 3.094904, 8.561329], [7.149727, 3.094904, 10.122658], [9.826463, 4.640318, 7.0], [8.043847, 4.637072, 8.561329], [9.826463, 4.640318, 10.122658], [7.147375, 1e-06, 7.002283], [10.714959, 3.094904, 8.561329], [7.147375, 1e-06, 10.120376], [9.826463, 1.54949, 7.0], [8.043847, 1.552737, 8.561329], [9.826463, 1.54949, 10.122658], [12.510257, 6.189808, 7.0], [10.721061, 6.189808, 8.561329], [12.510257, 6.189808, 10.122658], [4.465931, 7.735222, 7.0], [13.404377, 7.731975, 8.561329], [4.465931, 7.735222, 10.122658], [1.786843, 3.094905, 7.002283], [5.354428, 6.189808, 8.561329], [1.786843, 3.094905, 10.120376], [4.465932, 4.644394, 7.0], [2.683316, 4.647641, 8.561329], [4.465932, 4.644394, 10.122658], [11.855758, 9.216642, 20.286882], [12.268107, 7.550156, 19.79396], [12.268107, 7.550156, 18.058965], [13.505152, 8.740503, 16.80227], [12.268107, 7.550156, 15.545575], [12.268107, 7.550156, 13.81058], [11.855758, 9.216642, 13.317658], [11.031061, 6.359808, 20.286882], [11.44341, 4.693321, 19.79396], [11.44341, 4.693321, 18.058965], [12.680455, 5.883669, 16.80227], [11.44341, 4.693321, 15.545575], [11.44341, 4.693321, 13.81058], [11.031061, 6.359808, 13.317658], [10.206364, 3.502973, 20.286882], [10.618713, 1.836487, 19.79396], [10.618713, 1.836487, 18.058965], [11.855759, 3.026834, 16.80227], [10.618713, 1.836487, 15.545575], [10.618713, 1.836487, 13.81058], [10.206364, 3.502973, 13.317658], [8.969318, 8.502433, 20.286882], [9.381667, 6.835947, 19.79396], [9.381667, 6.835947, 18.058965], [10.618713, 8.026295, 16.80227], [9.381667, 6.835947, 15.545575], [9.381667, 6.835947, 13.81058], [8.969318, 8.502433, 13.317658], [8.144621, 5.645599, 20.286882], [8.556971, 3.979113, 19.79396], [8.556971, 3.979113, 18.058965], [9.794016, 5.16946, 16.80227], [8.556971, 3.979113, 15.545575], [8.556971, 3.979113, 13.81058], [8.144621, 5.645599, 13.317658], [7.319925, 2.788765, 20.286882], [7.732274, 1.122278, 19.79396], [7.732274, 1.122278, 18.058965], [8.969319, 2.312626, 16.80227], [7.732274, 1.122278, 15.545575], [7.732274, 1.122278, 13.81058], [7.319925, 2.788765, 13.317658], [6.082878, 7.788225, 20.286882], [6.495228, 6.121739, 19.79396], [6.495228, 6.121739, 18.058965], [7.732273, 7.312086, 16.80227], [6.495228, 6.121739, 15.545575], [6.495228, 6.121739, 13.81058], [6.082878, 7.788225, 13.317658], [5.258182, 4.93139, 20.286882], [5.670531, 3.264904, 19.79396], [5.670531, 3.264904, 18.058965], [6.907576, 4.455252, 16.80227], [5.670531, 3.264904, 15.545575], [5.670531, 3.264904, 13.81058], [5.258182, 4.93139, 13.317658], [4.433485, 2.074556, 20.286882], [4.845834, 0.40807, 19.79396], [4.845834, 0.40807, 18.058965], [6.082879, 1.598417, 16.80227], [4.845834, 0.40807, 15.545575], [4.845834, 0.40807, 13.81058], [4.433485, 2.074556, 13.317658], [13.917501, 7.074016, 20.286882], [3.608788, 5.40753, 19.79396], [3.608788, 5.40753, 18.058965], [4.845833, 6.597877, 16.80227], [3.608788, 5.40753, 15.545575], [3.608788, 5.40753, 13.81058], [13.917501, 7.074016, 13.317658], [13.092804, 4.217182, 20.286882], [2.784091, 2.550696, 19.79396], [2.784091, 2.550696, 18.058965], [4.021136, 3.741043, 16.80227], [2.784091, 2.550696, 15.545575], [2.784091, 2.550696, 13.81058], [13.092804, 4.217182, 13.317658], [1.547045, 1.360347, 20.286882], [7.319924, 8.978573, 19.79396], [7.319924, 8.978573, 18.058965], [3.19644, 0.884209, 16.80227], [7.319924, 8.978573, 15.545575], [7.319924, 8.978573, 13.81058], [1.547045, 1.360347, 13.317658], [9.381667, 0.646139, 20.286882], [15.154547, 8.264364, 19.79396], [15.154547, 8.264364, 18.058965], [0.31, 0.17, 16.80227], [15.154547, 8.264364, 15.545575], [15.154547, 8.264364, 13.81058], [9.381667, 0.646139, 13.317658]]}, "relaxed": {"symbols": ["S", "Mo", "S", "S", "W", "S", "S", "W", "S", "S", "W", "S", "S", "Mo", "S", "S", "W", "S", "S", "W", "S", "S", "W", "S", "S", "Mo", "S", "S", "W", "S", "S", "W", "S", "S", "W", "S", "N", "Si", "N", "W", "N", "Si", "N", "N", "Si", "N", "W", "N", "Si", "N", "N", "Si", "N", "W", "N", "Si", "N", "N", "Si", "N", "W", "N", "Si", "N", "N", "Si", "N", "W", "N", "Si", "N", "N", "Si", "N", "W", "N", "Si", "N", "N", "Si", "N", "W", "N", "Si", "N", "N", "Si", "N", "W", "N", "Si", "N", "N", "Si", "N", "W", "N", "Si", "N", "N", "Si", "N", "W", "N", "Si", "N", "N", "Si", "N", "W", "N", "Si", "N", "N", "Si", "N", "W", "N", "Si", "N", "N", "Si", "N", "W", "N", "Si", "N"], "cell": [[10.721062, 0.0, 0.0], [5.36053, 9.284712, 0.0], [0.0, 0.0, 27.422116]], "positions": [[7.147639, 9.28391, 7.002513], [0.000438, 0.000564, 8.592344], [7.147393, 9.283031, 10.184192], [4.466348, 1.546065, 7.000518], [2.68192, 1.541914, 8.592207], [4.468512, 1.542972, 10.17758], [7.146112, 6.191355, 7.0036], [10.718178, 9.283305, 8.590132], [7.144721, 6.189554, 10.181396], [9.827137, 7.737033, 7.001334], [8.043404, 7.741312, 8.593719], [9.831406, 7.735389, 10.182263], [7.147278, 3.095763, 7.0], [5.358975, 3.094463, 8.588459], [7.145679, 3.09833, 10.17591], [9.827416, 4.642886, 7.000907], [8.042433, 4.640468, 8.590486], [9.826242, 4.645591, 10.182246], [12.50969, 9.284705, 7.002017], [10.716068, 3.096383, 8.591711], [7.151582, 0.000832, 10.177168], [9.8285, 1.548293, 7.001319], [8.044647, 1.553201, 8.590205], [9.829828, 1.551364, 10.181582], [12.508246, 6.190075, 7.000976], [10.721672, 6.189958, 8.590337], [12.508042, 6.188179, 10.18296], [4.467511, 7.737401, 7.002049], [13.404994, 7.732553, 8.591793], [15.187851, 7.739342, 10.183765], [1.786367, 3.093722, 7.002742], [5.354206, 6.190096, 8.592988], [12.507228, 3.094823, 10.181313], [4.466156, 4.643018, 7.000824], [13.402007, 4.645532, 8.590593], [4.461512, 4.640132, 10.179697], [11.855488, 9.216532, 20.421845], [12.268496, 7.550368, 19.95685], [12.268289, 7.548902, 18.215556], [13.505392, 8.739254, 16.980654], [12.267978, 7.548696, 15.743827], [12.266798, 7.549457, 14.002905], [11.851825, 9.216264, 13.544628], [11.031157, 6.359944, 20.422063], [11.443251, 4.693761, 19.956484], [11.442225, 4.69421, 18.215111], [12.680312, 5.883336, 16.979578], [11.442159, 4.693943, 15.74301], [11.443322, 4.693187, 14.001838], [11.029883, 6.359579, 13.536582], [10.206509, 3.50274, 20.421114], [10.61848, 1.836476, 19.956572], [10.618683, 1.836085, 18.215735], [11.854759, 3.027278, 16.980268], [10.618316, 1.83558, 15.744199], [10.617819, 1.835042, 14.002755], [10.206999, 3.500446, 13.539722], [8.969462, 8.502643, 20.422065], [9.381775, 6.83595, 19.95662], [9.381577, 6.83666, 18.215346], [10.61892, 8.026393, 16.980345], [9.381736, 6.837225, 15.743121], [9.381829, 6.836307, 14.001523], [8.967753, 8.504617, 13.539468], [8.144828, 5.645322, 20.421973], [8.55684, 3.978994, 19.956337], [8.556336, 3.979346, 18.215459], [9.793342, 5.170476, 16.979862], [8.556862, 3.979047, 15.745244], [8.558535, 3.977682, 14.005126], [8.147246, 5.643411, 13.53974], [7.320332, 2.788385, 20.421773], [7.732, 1.121677, 19.956709], [7.732287, 1.121848, 18.216283], [8.969224, 2.312405, 16.980726], [7.732011, 1.120984, 15.7469], [7.731263, 1.119749, 14.00712], [7.32105, 2.785963, 13.548089], [6.083572, 7.788374, 20.421256], [6.495829, 6.121518, 19.956453], [6.496287, 6.121771, 18.215287], [7.732962, 7.313272, 16.979668], [6.497019, 6.122005, 15.744108], [6.49765, 6.121416, 14.002835], [6.08427, 7.787711, 13.538259], [5.258364, 4.931234, 20.421957], [5.67079, 3.264698, 19.957192], [5.669954, 3.26492, 18.216318], [6.907697, 4.455273, 16.980927], [5.670144, 3.265229, 15.747097], [5.671656, 3.265374, 14.007502], [5.261579, 4.931892, 13.542414], [4.43342, 2.074555, 20.422116], [4.845345, 0.408189, 19.956753], [4.845713, 0.407982, 18.215725], [6.082315, 1.598367, 16.981288], [4.844921, 0.408477, 15.746091], [4.843611, 0.409385, 14.006072], [4.433505, 2.077814, 13.546414], [13.918, 7.073831, 20.421883], [3.608872, 5.407456, 19.956516], [3.60944, 5.407811, 18.215495], [4.847241, 6.59728, 16.979767], [3.609993, 5.407702, 15.743928], [3.609722, 5.40812, 14.002825], [13.916591, 7.07333, 13.53816], [13.092492, 4.217566, 20.421745], [2.783984, 2.551007, 19.956797], [2.78355, 2.551996, 18.21598], [4.020884, 3.741497, 16.980744], [2.782984, 2.552482, 15.745076], [2.783217, 2.552839, 14.004397], [13.09362, 4.219462, 13.538548], [1.547067, 1.36032, 20.421347], [7.320424, 8.978779, 19.956415], [7.320523, 8.979374, 18.21533], [3.196119, 0.885172, 16.980378], [7.319968, 8.979955, 15.74342], [7.319588, 8.979973, 14.001363], [1.546466, 1.362209, 13.539626], [9.381872, 0.645417, 20.421375], [15.155735, 8.263579, 19.956373], [15.155169, 8.263371, 18.21552], [0.309742, 0.169703, 16.979853], [15.155106, 8.262746, 15.743781], [15.155103, 8.261986, 14.002233], [9.379521, 0.64257, 13.542358]]}}, "notes_on_the_results": {"warnings": ["One barrier is too near zero for this method to settle the type of alignment."]}, "run_times": ["r²SCAN+rVV10 relaxation of a free sheet in VASP, on 5×5 k-points (12 atoms): 1,694 s on 16 vCPUs (AMD EPYC).", "r²SCAN and HSE06 bands of a free sheet in VASP, on 6×6 k-points (12 atoms): 238 s on 60 vCPUs (Intel Xeon).", "r²SCAN bands of a free sheet with spin–orbit coupling in VASP, on 6×6 k-points (12 atoms): 165 s on 60 vCPUs (Intel Xeon).", "r²SCAN+rVV10 relaxation of a free sheet in VASP, on 11×11 k-points (7 atoms): 219 s on 16 vCPUs (AMD EPYC).", "r²SCAN and HSE06 bands of a free sheet in VASP, on 18×18 k-points (7 atoms): 476 s on 16 vCPUs (Intel Xeon).", "r²SCAN bands of a free sheet with spin–orbit coupling in VASP, on 36×36 k-points (7 atoms): 925 s on 16 vCPUs (AMD EPYC).", "r²SCAN+rVV10 search for the stack's spacing in VASP, on 2×2 k-points (127 atoms): 2,348 s on 60 vCPUs (AMD EPYC).", "r²SCAN+rVV10 relaxation of the stack in VASP, on 2×2 k-points, 2 runs (127 atoms): 1,320 to 2,351 s each on 60 vCPUs (AMD EPYC).", "r²SCAN+rVV10 energy and dipole of the stack in VASP, on 2×2 k-points (127 atoms): 2,390 s on 60 vCPUs (AMD EPYC).", "r²SCAN+rVV10 energy and dipole of the stack's lower sheet in VASP, on 2×2 k-points (36 atoms): 722 s on 60 vCPUs (AMD EPYC).", "r²SCAN+rVV10 energy and dipole of the stack's upper sheet in VASP, on 2×2 k-points (91 atoms): 513 s on 60 vCPUs (AMD EPYC)."]}